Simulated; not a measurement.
{"formula": "BiMnO3", "space_group": "C2/c", "property": "the optical frequencies, with the atoms that move in each", "method": {"name": "lattice dynamics at Γ, starting from the crystal as relaxed in r²SCAN", "program": "our DFT code", "run_in": "r²SCAN", "as_run": ["Our DFT code calculated the vibrations at Γ from displacements in r²SCAN, for the relaxed crystal, in its magnetic order."], "in_general": "The harmonic frequencies at the zone centre of the primitive cell are calculated in the ground state's own method and magnetic order, for a metal or an insulator. They leave out the longitudinal shift, anharmonicity and the rest of the zone, so they can't show that a crystal is stable. Against 15 or more crystals' measurements, r²SCAN's and HSE06's highest frequency was typically 2 or 3% off, more if soft. Our DFT code gives the force constants, or VASP the forces on displaced atoms, from which our own scripts take them. The scripts impose the crystal's symmetry and the acoustic sum rule, and find the modes.", "caveats": ["The ground state's runs didn't search the filling of the open d or f shell, so a state of lower energy, perhaps with a gap, may have been missed."]}, "notes": ["Our DFT code calculated the vibrations at Γ from displacements in r²SCAN, for the relaxed crystal, in its magnetic order."], "structure": {"cell": {"a": 9.59, "b": 5.534, "c": 9.67, "beta": 108.15}, "sites": [["Bi", "8f", 0.134, 0.2092, 0.6274], ["Mn", "4c", 0.25, 0.25, 0], ["Mn", "4e", 0, 0.243, 0.25], ["O", "8f", 0.0908, 0.1916, 0.0831], ["O", "8f", 0.1589, 0.4663, 0.3804], ["O", "8f", 0.1499, 0.0375, 0.8422]], "relaxed_in": "r²SCAN", "starting_structure": "a calculated one from the Materials Project"}, "values": {"lowest_optical_vibration_at_Γ_in_cm⁻¹": 55, "highest_vibration_at_Γ_without_the_longitudinal_shift_in_cm⁻¹": 549}, "notes_on_the_results": {"notes": ["Optical vibrations at Γ in cm⁻¹, each with the element that has the largest share of its kinetic energy: 55 (83% Bi), 64 (90% Bi), 64 (78% Bi), 69 (81% Bi), 85 (59% Bi), 86 (51% O), 90 (48% Bi), 94 (87% Bi), 96 (94% Bi), 99 (94% Bi), 105 (96% Bi), 136 (83% O), 141 (39% Bi), 173 (56% O), 181 (56% Mn), 207 (88% O), 216 (46% Mn), 218 (57% Mn), 227 (67% Mn), 244 (72% Mn), 253 (65% O), 259 (71% O), 260 (72% O), 263 (51% O), 267 (73% O), 277 (51% Mn), 289 (64% Mn), 297 (96% O), 298 (61% O), 313 (96% O), 314 (78% O), 328 (90% O), 338 (96% O), 348 (98% O), 350 (51% Mn), 357 (96% O), 362 (61% O), 375 (53% O), 375 (56% O), 384 (52% Mn), 384 (86% O), 387 (99% O), 404 (95% O), 413 (96% O), 421 (79% O), 429 (77% O), 444 (99% O), 446 (98% O), 453 (83% O), 469 (95% O), 491 (100% O), 498 (99% O), 517 (96% O), 523 (92% O), 526 (95% O), 528 (95% O), 549 (86% O).", "Each element's frequency in cm⁻¹, if one of its atoms moved in every primitive cell, all in step, with the other atoms held, as a root mean square over sites and directions: Bi 113, Mn 289 and O 373. The root mean square of all the frequencies at Γ, with the three acoustic ones as zero, is 320 cm⁻¹."]}, "run_times": {"this_calculation": ["Our DFT code, r²SCAN finite-difference Γ-point phonons with their ground state (20 atoms, 405 k-points, spin-polarised): 53 min on 16 vCPUs (AMD EPYC)."]}}